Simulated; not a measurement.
{"series": "Guests making the same hops into vacancies of amorphous W₅₀Si₂₀N₃₀, in which only the guest changes", "guest": "Sb", "host": "amorphous W₅₀Si₂₀N₃₀", "what": "One Sb atom on a site of W, hopping into a vacancy of that site's element beside it. A real glass needn't diffuse by vacancies, which can close up, above all when it's warm.", "method": "Plane-wave PAW DFT in our DFT code, in neutral cells at the host's own lattice, with a Gaussian smearing of 0.1 eV and no vibrational terms. r²SCAN relaxed the atoms to about 0.025 eV/Å, and ran climbing-image elastic bands to 0.06, at the one k-point (¼, ¼, ¼) and without the program's default test that a top has only one unstable direction. Its energies are single points with a search for lower electronic states, on a shifted 2×2×2 mesh, with a smooth cutoff centred on 510 eV, and are extrapolated to no smearing. PBEsol and RPBE have the same structures, scaled to the host's volume in that functional, with no relaxation or search of their own, so a very low barrier can come out negative. They start from r²SCAN's state, or for a foreign guest from V to Ni afresh, with a moment on it.", "search": "The learned potential PET-MAD-S 1.6 tried 24 random vacancies, each with up to three of its nearest like atoms. 24 stayed open at both ends of a hop with a barrier, and each took its easiest such hop. r²SCAN ran 12 of them for the host's own atom, and these are among those that it confirmed. So they aren't a fair sample of all its sites, and probably favour that atom over a guest. A guest starts from that atom's band. The potential also relaxed three bowed paths for it, and r²SCAN ran the lowest that went another way, if that was about as low. Other neighbours' hops, and the vacancy's way back round the guest, weren't tried.", "definitions": "The substitution energy is that of exchanging a host atom for the guest, with both elements as reservoirs. It and the binding count from any lower state to which the host relaxed once its atom was put back (host_settled_by_eV). A vacancy's formation energy is against its own element too. The binding is positive where the guest makes the vacancy cheaper to form. The barrier is the path's top over its start. The activation over the host's own atom is the guest's barrier, less that atom's on the same hop and less the binding. An element's reference is its crystal, relaxed in each functional: rhombohedral Sb; body-centred cubic W. A rate is (kT/h) exp(−barrier/kT), with that prefactor assumed, for a guest that is already at the start. It ignores the hop back, and so is no rate of diffusion. Neighbours lie within 0.45 Å of the sum of the two covalent radii. Charges and volumes are Bader's, and are null where the program warned of unstable basins at or beside the guest, and for Be, whose charges proved erratic. Moments are Hirshfeld's, and in a host that is otherwise no magnet a small one on the cell alone may be an artefact. atoms_near lists those within 3.6 Å of the guest, by their x, y and z from it in Å. band is at the one k-point, and gives each image's distance of the guest from its start in Å, and its energy in eV. Of the other bands, an unfinished one was usually stopped as too high, so its top is no saddle, and one to no well ends under 0.05 eV below its top. band's_warnings are the program's own codes. estimated_change_at_a_relaxed_volume_eV comes from the pressures and the bulk modulus, and isn't included in any value.", "lab_check": "This sort of host hasn't been checked. In metallic glasses, changes between guests in the main method's mean activation over the host's own atom missed those in measured activation energies of diffusion by 105% of their size.", "known_errors": "Sites differ, and one guest's barriers in one host scatter by a median 60% of their mean. A missed path leaves a barrier too high. Twice as many bowed paths from another seed moved 48 barriers by a mean of 0.000 eV (0.0% of their mean size). Going from the one k-point to the mesh moved 1309 barriers of voids and vacancies by a mean of 0.05 eV (5% of their mean size), and a 3×3×3 mesh then moved 16 voids' barriers by a mean of 0.02 eV (1% of their mean size). VASP's r²SCAN, on the same structures, differed from 23 barriers by a mean of 0.005 eV (0.5% of their mean size). The test of a top's order left 13 voids' barriers unchanged, 12 of them in metallic glasses. Three more, in trial cells of nitrides, gave no comparison, as the repeat found a lower start. No larger cell was tried.", "note": "These cells have only 0.4 to 0.9 N beside each Si, against 2.2 to 3.2 in our W–Si–N glasses with more N. So fast a quench may leave too few Si–N bonds, and the effect on these values is untested.", "the_host": {"cells": "3 periodic cells with no surface, chosen from four or five for a low energy and no strong Bragg peak, though so small a cell can be partly ordered or demixed. Learned potentials quenched them from the melt (NEP89, under 1 GPa, at about 8 and 30 K/ps; PET-MAD-S 1.6 at about 200 K/ps), with springs to keep hot anions from pairing. The learned PET-MAD-S 1.6 annealed each briefly and kept whichever of 340 or more local disturbances, swaps of unlike atoms among them, lowered it, and r²SCAN relaxed it to about zero stress. Such a glass can still settle further, and a deposited film can be more porous, less pure or crystalline.", "atoms_in_a_cell": {"N": 33, "Si": 22, "W": 55}, "in_r²SCAN_without_spin": {"density_g_cm3": 13.04, "one_cell's_rough_bulk_modulus_GPa": 250, "states_at_the_Fermi_level_per_eV_and_atom": 0.35, "mean_Bader_charges_e": {"N": -1.6, "Si": 0.22, "W": 0.87}}}, "over_the_hops": {"on_W_sites": {"substitution_energy_eV": {"count": 3, "mean": {"r²SCAN": 2.64, "PBEsol": 2.52, "RPBE": 2.49}, "r²SCAN's_range": [2.18, 3.0], "r²SCAN's_standard_error": 0.24, "methods'_agreement_beyond_0.05_eV": {"on_each_member's_sign": {"agree": 3, "disagree": 0}, "on_each_pair's_order": {"agree": 3, "disagree": 0}}}, "binding_to_the_vacancy_eV": {"count": 1, "mean": {"r²SCAN": 0.66, "PBEsol": 0.57, "RPBE": 0.6}, "methods'_agreement_beyond_0.05_eV": {"on_each_member's_sign": {"agree": 1, "disagree": 0}}}, "barrier_eV": {"count": 1, "mean": {"r²SCAN": 1.22, "PBEsol": 0.84, "RPBE": 1.07}, "methods'_agreement_beyond_0.05_eV": {"on_each_member's_sign": {"agree": 1, "disagree": 0}}}, "activation_over_the_host's_own_atom_eV": {"count": 1, "mean": {"r²SCAN": -1.61, "PBEsol": -1.65, "RPBE": -1.62}, "methods'_agreement_beyond_0.05_eV": {"on_each_member's_sign": {"agree": 1, "disagree": 0}}}}}, "hops": [{"hop": 1, "cell": 1, "between_sites_of": "W", "no_barrier": "From both sites the guest relaxed to within 1 Å of one place, so it makes no hop between them.", "no_binding": "The host seems to have settled around this guest, and that gain would count as the guest's.", "no_substitution_energy": "The host seems to have settled around this guest, and that gain would count as the guest's.", "doubts": ["At the start, the guest lies over 1 Å from its place in the hop of the host's own atom."], "barrier_of_the_host's_own_atom_eV": {"r²SCAN": 0.62, "PBEsol": 0.72, "RPBE": 0.6}, "vacancy's_formation_energy_with_no_guest_eV": {"r²SCAN": 0.87, "PBEsol": 1.11, "RPBE": 0.58}, "in_r²SCAN": {"with_no_vacancy": {"distance_from_the_site_Å": 0.9, "neighbours": {"W": {"count": 5, "shortest_Å": 2.74, "mean_Å": 2.99}}, "charge_e": 0.1, "volume_Å³": 22.2, "moment_μB": 0.0}, "at_the_start": {"neighbours": {"N": {"count": 2, "shortest_Å": 2.15, "mean_Å": 2.32}, "W": {"count": 4, "shortest_Å": 2.92, "mean_Å": 3.03}}, "charge_e": 0.53, "volume_Å³": 22.7, "moment_μB": 0.0}}}, {"hop": 2, "cell": 2, "between_sites_of": "W", "barrier_eV": {"r²SCAN": 1.22, "PBEsol": 0.84, "RPBE": 1.07}, "end_over_start_eV": {"r²SCAN": -0.2, "PBEsol": -0.69, "RPBE": -0.15}, "substitution_energy_eV": {"r²SCAN": 2.73, "PBEsol": 2.48, "RPBE": 2.56}, "binding_to_the_vacancy_eV": {"r²SCAN": 0.66, "PBEsol": 0.57, "RPBE": 0.6}, "activation_over_the_host's_own_atom_eV": {"r²SCAN": -1.61, "PBEsol": -1.65, "RPBE": -1.62}, "barrier_of_the_host's_own_atom_eV": {"r²SCAN": 2.16, "PBEsol": 1.92, "RPBE": 2.09}, "vacancy's_formation_energy_with_no_guest_eV": {"r²SCAN": 1.07, "PBEsol": 1.34, "RPBE": 0.92}, "log10_of_the_hop's_rate_per_s": {"100 °C": {"r²SCAN": -3.5, "PBEsol": 1.6, "RPBE": -1.6, "spread": 5.1}, "400 °C": {"r²SCAN": 4.0, "PBEsol": 6.9, "RPBE": 5.1, "spread": 2.9}}, "in_r²SCAN": {"with_no_vacancy": {"distance_from_the_site_Å": 0.5, "neighbours": {"N": {"count": 1, "shortest_Å": 2.08, "mean_Å": 2.08}, "Si": {"count": 3, "shortest_Å": 2.72, "mean_Å": 2.75}, "W": {"count": 8, "shortest_Å": 2.64, "mean_Å": 3.08}}, "charge_e": 0.23, "volume_Å³": 18.1, "moment_μB": 0.0}, "at_the_start": {"neighbours": {"N": {"count": 1, "shortest_Å": 2.09, "mean_Å": 2.09}, "Si": {"count": 3, "shortest_Å": 2.76, "mean_Å": 2.77}, "W": {"count": 7, "shortest_Å": 2.69, "mean_Å": 3.04}}, "charge_e": 0.29, "volume_Å³": 18.9, "moment_μB": 0.0, "atoms_near": "N 1.72 1.12 -0.37; W 1.16 -1.41 1.98; Si -1.12 -2.49 0.42; Si -0.59 -1.11 -2.47; Si -2.30 1.13 1.08; W -2.62 -0.52 -0.81; W -0.22 1.36 2.49; W 1.21 -2.34 -1.22; Si 2.57 0.84 -1.85; N 2.50 -0.95 -1.90; W 2.64 1.04 1.72; W 1.29 3.07 0.02; Si -1.09 3.11 0.76; W -2.27 -0.98 2.35; N 3.05 -0.96 1.58"}, "at_the_top": {"neighbours": {"N": {"count": 1, "shortest_Å": 2.34, "mean_Å": 2.34}, "Si": {"count": 2, "shortest_Å": 2.68, "mean_Å": 2.79}, "W": {"count": 4, "shortest_Å": 2.74, "mean_Å": 2.87}}, "charge_e": 0.35, "volume_Å³": 20.1, "moment_μB": 0.0}, "moving_most_across_the_top": "the guest", "at_the_end": {"neighbours": {"W": {"count": 7, "shortest_Å": 2.67, "mean_Å": 2.92}}, "charge_e": 0.0, "volume_Å³": 20.5, "moment_μB": 0.0}, "jump_Å": 3.13, "neighbours_left_behind": 10, "other_atoms_that_moved_over_1_Å": ["Si 1.7", "Si 1.1"], "band": [[0.0, 0.0], [0.2, 0.18], [0.7, 0.65], [1.5, 1.25], [2.0, 1.13], [2.3, 0.96], [2.9, 0.71], [3.1, 0.31], [3.1, -0.26]], "moved_with_spin": false, "rise_in_the_cell's_pressure_from_start_to_top_GPa": -1.01, "estimated_change_at_a_relaxed_volume_eV": {"barrier": 0.01}}, "notes_on_the_results": {"doubts": ["At the end, a host atom lies over 1 Å from its place in the hop of the host's own atom."]}}, {"hop": 3, "cell": 2, "between_sites_of": "W", "no_barrier": "The guest hardly rests at its start, as its path rises by under 0.05 eV, on the band or in the single points.", "no_binding": "The guest's places with and without the vacancy are 1.6 Å apart, so the difference between two sites might count as binding.", "doubts": ["At the start, the guest lies over 1 Å from its place in the hop of the host's own atom."], "substitution_energy_eV": {"r²SCAN": 3.0, "PBEsol": 2.93, "RPBE": 2.8}, "barrier_of_the_host's_own_atom_eV": {"r²SCAN": 0.49, "PBEsol": 0.6, "RPBE": 0.44}, "in_r²SCAN": {"with_no_vacancy": {"distance_from_the_site_Å": 0.7, "neighbours": {"N": {"count": 3, "shortest_Å": 2.13, "mean_Å": 2.25}, "W": {"count": 6, "shortest_Å": 2.81, "mean_Å": 2.97}}, "charge_e": 0.81, "volume_Å³": 17.9, "moment_μB": 0.0}, "at_the_start": {"neighbours": {"N": {"count": 1, "shortest_Å": 2.06, "mean_Å": 2.06}, "Si": {"count": 1, "shortest_Å": 2.9, "mean_Å": 2.9}, "W": {"count": 5, "shortest_Å": 2.89, "mean_Å": 3.01}}, "charge_e": 0.4, "volume_Å³": 22.7, "moment_μB": 0.0, "atoms_near": "N 0.28 -1.86 -0.83; W 2.26 -1.47 -1.04; Si -0.85 1.96 1.95; N -2.65 1.03 -0.65; W -1.38 2.55 -0.37; W -2.62 0.31 1.26; N 1.69 0.03 -2.48; N 2.05 -2.15 0.85; W 0.03 1.06 -2.95; W 2.76 1.09 -1.11; Si 1.20 2.93 -0.61; Si 1.21 0.35 3.23; N -1.38 -0.30 -3.18"}}}, {"hop": 4, "cell": 3, "between_sites_of": "W", "no_barrier": "From both sites the guest relaxed to within 1 Å of one place, so it makes no hop between them.", "no_binding": "The guest's places with and without the vacancy are 1.3 Å apart, so the difference between two sites might count as binding.", "doubts": ["At the start, the guest lies over 1 Å from its place in the hop of the host's own atom."], "substitution_energy_eV": {"r²SCAN": 2.18, "PBEsol": 2.16, "RPBE": 2.12}, "barrier_of_the_host's_own_atom_eV": {"r²SCAN": 1.58, "PBEsol": 1.82, "RPBE": 1.44}, "vacancy's_formation_energy_with_no_guest_eV": {"PBEsol": 1.72, "RPBE": 1.43}, "in_r²SCAN": {"with_no_vacancy": {"distance_from_the_site_Å": 0.6, "neighbours": {"Si": {"count": 3, "shortest_Å": 2.68, "mean_Å": 2.75}, "W": {"count": 6, "shortest_Å": 2.69, "mean_Å": 3.01}}, "charge_e": 0.03, "volume_Å³": 20.7, "moment_μB": 0.0}, "at_the_start": {"neighbours": {"Si": {"count": 2, "shortest_Å": 2.63, "mean_Å": 2.64}, "W": {"count": 6, "shortest_Å": 2.69, "mean_Å": 2.99}}, "charge_e": -0.19, "volume_Å³": 22.8, "moment_μB": 0.0}}}], "run_times": ["r²SCAN relaxations and elastic bands in our DFT code, for a hop into a vacancy, 4 runs (109 atoms): 31 to 70 s each on one H200.", "searches for lower electronic states, and single points in r²SCAN, PBEsol and RPBE, in our DFT code, 4 runs (109 atoms): 2,200 to 2,543 s each on 16 vCPUs (AMD EPYC).", "a search for paths on the learned potential PET-MAD-S 1.6, 4 runs (109 atoms): 59 to 724 s each on 4 vCPUs (AMD EPYC, Intel Xeon).", "r²SCAN relaxations and elastic bands in our DFT code, for a hop into a vacancy, 4 runs (109 atoms): 17 to 55 s each on one H100.", "searches for lower electronic states, and single points in r²SCAN, PBEsol and RPBE, in our DFT code, 8 runs (109 to 110 atoms): 30 to 95 s each on one H100.", "r²SCAN relaxations in our DFT code, of a guest on the host's site, 4 runs (110 atoms): 211 to 311 s each on 8 vCPUs (AMD EPYC 9755).", "r²SCAN relaxation of an element's crystal in our DFT code, 2 runs (1 to 2 atoms): 9 to 18 s each on 8 vCPUs (AMD EPYC).", "PBEsol relaxation of an element's crystal in our DFT code, 2 runs (1 to 2 atoms): 7 to 12 s each on 8 vCPUs (AMD EPYC).", "RPBE relaxation of an element's crystal in our DFT code, 2 runs (1 to 2 atoms): 8 to 16 s each on 8 vCPUs (AMD EPYC).", "searches for lower electronic states, and single points in r²SCAN, PBEsol and RPBE, in our DFT code, 3 runs (110 atoms): 29 to 40 s each on one H200."]}